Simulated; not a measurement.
{"formula": "Mg8CuZn4", "space_group": "I4/m", "property": "orbital make-up of the electronic states", "method": {"name": "r²SCAN, with Löwdin's projections of the states", "program": "our DFT code", "known_error": "In our tests on 61 crystals, our DFT code and VASP agreed within 0.05 eV on a centre and 1 point on a share nine times in ten, but another choice of orbitals often changes a share by 10 to 60% of itself, and typically moves a centre by 0.1 eV, or by 0.3 for an early metal's d and 0.7 for a metal's p."}, "notes": ["Our DFT code projects the states on free atoms' orbitals, made orthogonal by Löwdin's method, and our own script averages over energy, so counts and shares are approximate.", "A shell's centre is the mean energy of the middle 80% of its filled states, over all its element's atoms, and its marks are the means around their 10% and 90% points. Its count includes its share of the bonds, so a formally empty shell has one too.", "In our tests against measurement (in arXiv:1505.05245 and arXiv:2007.11150), r²SCAN put the d states of Zn and Cd 1.6 to 3.2 eV too high.", "Energies are from the Fermi level, and states are counted down to −12 eV, or −17 for Zn 3d. A shell may have gaps between its marks, so its centre is a mean and needn't be a level. Weight in a distant band can pull a mark far out, and the centre too.", "Densities of states are of both spins, and are converged to about 5%, except beside narrow peaks and in dips. Those at the Fermi level are averaged over about 0.1 eV, so beside a steep edge they take in its tail."], "caution": "Some of these results are doubtful; see the notes after them.", "values": {"filled_shells": {"Cu 3d": {"electrons_per_atom": 9.8, "centre_eV": -3.49, "lower_mark_eV": -4.5, "upper_mark_eV": -2.7}, "Zn 3d": {"electrons_per_atom": 10.0, "centre_eV": -7.8, "lower_mark_eV": -8.1, "upper_mark_eV": -7.5}}, "states_at_the_fermi_level_per_eV_per_atom": 0.33, "mean_states_per_eV_per_atom_in_ranges_from_the_fermi_level": {"−1.5 to 0 eV": 0.31, "−0.3 to 0 eV": 0.33, "0 to 0.3 eV": 0.33, "0 to 1.5 eV": 0.37}, "shares_at_the_fermi_level_percent": {"Cu 3d": 2, "the rest": 98}, "states_at_the_fermi_level_per_eV_per_atom_of_its_element": {"Cu 3d": 0.078, "Zn 3d": 0.005}}, "structure": {"cell": {"a": 12.376, "c": 3.169}, "sites": [["Mg", "8h", 0.061, 0.3549, 0], ["Mg", "8h", 0.1468, 0.7828, 0], ["Cu", "2a", 0, 0, 0], ["Zn", "8h", 0.3413, 0.5308, 0]], "relaxed_in": "r²SCAN", "starting_structure": "a calculated one from the Alexandria database"}, "ground_state": {"method": "r²SCAN", "program": "our DFT code", "energy_above_hull_meV_per_atom": 90, "magnetic_order": "none"}, "notes_on_the_results": {"notes": ["Within 1.5 eV of the Fermi level the density of states, per eV and atom and averaged over about 0.1 eV, is highest (0.43) at +1.40 eV. Within 1.5 eV of the Fermi level it is lowest (0.26) at −1.05 eV.", "The rest of the states lies in shells that aren't named, such as most elements' outer s, or in no orbital, as between the atoms. At the Fermi level it is so large that the named shells are a poor description. Most metals' empty p shells aren't projected on, so their neighbours' counts and shares take in part of that weight.", "The remaining notes are on the crystal's structure and ground state.", "The crystal's relaxation moved far from the starting structure."]}, "run_times": {"this_property": ["Our DFT code, r²SCAN single point with density of states (13 atoms, 12×12×12 k-mesh, 21×21×21 k-mesh for the density of states): 83 s on 16 vCPUs (AMD EPYC)."]}}